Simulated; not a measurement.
{"formula": "BaLaAuSeS2", "space_group": "Cmcm", "property": "orbital make-up of the electronic states", "method": {"name": "r²SCAN+rVV10, with Löwdin's projections of the states", "program": "our DFT code", "known_error": "In our tests on 61 crystals, our DFT code and VASP agreed within 0.05 eV on a centre and 1 point on a share nine times in ten, but another choice of orbitals often changes a share by 10 to 60% of itself, and typically moves a centre by 0.1 eV, or by 0.3 for an early metal's d and 0.7 for a metal's p."}, "notes": ["Our DFT code projects the states on free atoms' orbitals, made orthogonal by Löwdin's method, and our own script averages over energy, so counts and shares are approximate.", "A shell's centre is the mean energy of the middle 80% of its filled states, over all its element's atoms, and its marks are the means around their 10% and 90% points. Its count includes its share of the bonds, so a formally empty shell has one too.", "Energies are from the valence-band top, and states are counted down to −12 eV, or −17 for Ba 5p, La 5d, Se 4p and S 3p. A shell may have gaps between its marks, so its centre is a mean and needn't be a level. Weight in a distant band can pull a mark far out, and the centre too.", "The shares of the highest filled and the lowest empty state are means over any states that are degenerate with them. Those within 0.3 eV can differ, since a flatter band nearby can outweigh that state.", "The rest of the states lies in shells that aren't named, such as most elements' outer s, or in no orbital, as between the atoms. Most metals' empty p shells aren't projected on, so their neighbours' counts and shares take in part of that weight.", "The empty d shell of Ba is projected on for the shares, and not for the counts.", "The d shells of Ba and La are wide enough to take in part of the neighbours' states, so their weight in the filled states can be too high.", "The f shell of La is empty in the free atom, so its count is mixed in from other states, and its weight in the filled states depends much on the projection.", "r²SCAN puts the empty f levels of La too low, so their share of the lowest empty states can be too high.", "These states are calculated without spin–orbit coupling, which would split Au 5d, Ba 5p and Se 4p.", "The remaining notes are on the crystal's structure and ground state.", "The gap in r²SCAN+rVV10 is typically 20 to 30% too narrow, by our tests."], "structure": {"cell": {"a": 4.231, "b": 13.939, "c": 10.941}, "sites": [["Ba", "4c", 0, 0.2414, 0.25], ["La", "4a", 0, 0, 0], ["Au", "4c", 0, 0.5334, 0.25], ["Se", "4c", 0, 0.9139, 0.25], ["S", "8f", 0, 0.3636, 0.5637]], "relaxed_in": "r²SCAN+rVV10", "starting_structure": "a calculated one from the Open Quantum Materials Database"}, "values": {"filled_shells": {"Ba 5p": {"electrons_per_atom": 6.0, "centre_eV": -12.68, "lower_mark_eV": -13.4, "upper_mark_eV": -11.7}, "La 5d": {"electrons_per_atom": 1.9, "centre_eV": null, "lower_mark_eV": null, "upper_mark_eV": -1.0}, "La 4f": {"electrons_per_atom": 0.2, "centre_eV": -1.31, "lower_mark_eV": -4.3, "upper_mark_eV": -0.3}, "Au 5d": {"electrons_per_atom": 9.7, "centre_eV": -3.59, "lower_mark_eV": -4.5, "upper_mark_eV": -1.0}, "Se 4p": {"electrons_per_atom": 4.9, "centre_eV": -2.44, "lower_mark_eV": -4.7, "upper_mark_eV": -0.5}, "S 3p": {"electrons_per_atom": 4.9, "centre_eV": -2.16, "lower_mark_eV": -4.4, "upper_mark_eV": -0.7}}, "shares_within_0.3_eV_of_the_valence_band_top_percent": {"Se 4p": 36, "S 3p": 30, "Au 5d": 23, "La 4f": 4, "Ba 5d": 3, "La 5d": 2, "the rest": 3}, "shares_within_0.3_eV_of_the_conduction_band_bottom_percent": {"La 5d": 44, "Ba 5d": 31, "S 3p": 5, "La 4f": 3, "Au 5d": 3, "Se 4p": 1, "the rest": 12}, "shares_of_the_highest_filled_state_percent": {"Se 4p": 39, "S 3p": 32, "Au 5d": 20, "La 4f": 5, "Ba 5d": 3, "the rest": 1}, "shares_of_the_lowest_empty_state_percent": {"La 5d": 46, "Ba 5d": 35, "Au 5d": 4, "S 3p": 3, "La 4f": 1, "the rest": 10}}, "ground_state": {"method": "r²SCAN+rVV10", "program": "our DFT code", "energy_above_hull_meV_per_atom": 44, "magnetic_order": "none"}, "notes_on_the_results": {"notes": ["Part of La 5d lies far down, among the s bands, which pull its lower mark down to −11.5 eV, and can pull its centre too, which comes out at −3.36 eV, so neither is given as a value.", "The highest energy at which Ba 5p holds most of the states is −12.50 eV, with no empty range between that and the next filled states."]}, "run_times": {"this_property": ["Our DFT code, r²SCAN+rVV10 single point with density of states, 2 runs (12 atoms, 108 k-points, 980-point k-mesh for the density of states): 31 to 35 s each on 16 vCPUs (AMD EPYC).", "Of these, the runs added for the analysis of the shells (methods run: r²SCAN+rVV10) used 8.3 vCPU-minutes.", "Of these, the runs added for the analysis of the band edges (methods run: r²SCAN+rVV10) used 9.3 vCPU-minutes.", "A calculation may also rest on runs that weren't added for it."]}}